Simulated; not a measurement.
{"formula": "HoPO4", "space_group": "I4_1/amd", "property": "the elastic constants, and the bulk, shear and Young's moduli", "method": {"name": "small strains, starting from the crystal as relaxed in SCAN", "program": "VASP 6.6.1", "run_in": "SCAN", "as_run": ["VASP strained the relaxed crystal, in SCAN."], "by_quantity": ["bulk modulus: SCAN, Hill's mean"], "in_general": "The cell is strained slightly along each independent direction, its atoms are relaxed, and the elastic constants are read from the stresses, in the ground state's own method and magnetic order. The moduli are Hill's means for a dense polycrystal at 0 K. They say how a perfect crystal gives at first, and nothing of when it yields or breaks. Our DFT code, VASP or ABINIT gives the forces and stresses, and our own scripts fit the constants to them. Outside our DFT code they also relax the atoms, and they correct VASP's stress for its cutoff.", "caveats": ["Our PAW files hold the 4f electrons of Ho in the core, as those of a trivalent ion, so its 4f moments and levels are left out unless a method treats that shell by name."]}, "notes": ["VASP strained the relaxed crystal, in SCAN."], "caution": "Some of these results are doubtful; see the notes after them.", "values": {"bulk_modulus_in_GPa": 152, "shear_modulus_in_GPa": 53, "Young's_modulus_in_GPa": 142}, "structure": {"origin_choice": 2, "cell": {"a": 6.835, "c": 5.982}, "sites": [["Ho", "4a", 0, 0.75, 0.125], ["P", "4b", 0, 0.25, 0.375], ["O", "16h", 0, 0.0743, 0.2146]], "relaxed_in": "SCAN", "starting_structure": "a measured one from the Crystallography Open Database"}, "notes_on_the_results": {"notes": ["Elastic constants in GPa (atoms relaxed under strains of about 1%, x along a and y in the plane of a and b): C₁₁ = 276, C₁₂ = 28.9, C₁₃ = 108, C₃₃ = 384, C₄₄ = 73.2, C₆₆ = 7.8.", "A polycrystal, by Hill's mean: bulk modulus 152 GPa, shear modulus 52.9 GPa, Young's modulus 142 GPa, Poisson's ratio 0.34. The crystal is so anisotropic that the mean is only a rough guide, since Reuss's and Voigt's bounds put the shear modulus between 28.9 and 76.9 GPa."]}, "run_times": {"this_calculation": ["The learned potential PET-OMat, finite-difference Hessian to precondition DFT's relaxation, 5 runs (12 atoms): 8 to 10 s each on 4 vCPUs (AMD EPYC), summing to 46 s.", "VASP, SCAN relaxation in a fixed cell for the elastic constants, 4 runs (12 atoms, 5×5×5 k-mesh): from 1.9 min (3 steps) to 5.8 min (7 steps) on 16 vCPUs (AMD EPYC), summing to 16 min.", "VASP, SCAN relaxation in a fixed cell for the elastic constants (12 atoms, 5×5×5 k-mesh, 2 steps): 3.4 min on 4 vCPUs (AMD EPYC).", "Together these used 4.6 vCPU-hours."]}}